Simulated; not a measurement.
{"material": "amorphous Tm₀.₉Ba₀.₁O₁.₄₅ on 4H-SiC", "family": "amorphous insulators on GaN and silicon carbide", "design": {"channel": "4H-SiC", "host": "Tm", "guest": "Ba", "share": 0.1, "nitrogen": 0}, "what": "one periodic stack of amorphous Tm₀.₉Ba₀.₁O₁.₄₅ and 4H-SiC(0001), with two interfaces", "formula": "Ba4Tm34C120H24O67Si120", "method": "Quenched from the melt with the learned potential PET-MAD, and partly relaxed in r²SCAN (our DFT code) with the channel's inner planes held. The barriers use this stack's line-up, HSE06 edges for the channel, and dielectric-dependent PBE0 edges for the vibrating glass. The channel is two mirrored halves, whose backs are capped with hydrogen and face each other across a gap.", "check_against_measurements": {"summary": "Barriers for holes were compared with 18 photoemission values from three groups, mostly of simple oxides on GaN. A change of insulator within one group's values was 0.63 eV off, against 1.03 eV for predicting no change, but among the metal oxides alone it was hardly better than predicting no change. Barriers for electrons failed the same check (1.6 eV off, no better than no change), and oxynitrides, the interface's own dipole and the other properties are unchecked.", "properties": {"barrier for holes": {"bar": "missed, with an error in a change of 0.63 eV, where 0.5 was allowed and predicting no change gives 1.03", "least_change_taken_as_resolved": "0.65 eV"}}, "failed": {"barrier for electrons": "an error in a change of 1.63 eV, against a bar of 0.50 and 1.60 for predicting no change"}}, "known_limit": "Against 12 measured cases on GaN and SiC, ten of this method's conduction edges were within about 0.8 eV, as often high as low. MgO's was about 3 eV too low, and that of an oxide of Al and Ti 1.5 eV too high. So a change in the barrier for electrons between insulators was no better than predicting none. Where our DFT code holds a lanthanide's 4f shell in the core, it uses pslibrary's PAW files with an added f projector. That projector was set by agreement with VASP, so a repeat in VASP isn't wholly independent.", "caveats": ["The learned potential treated Tm as Lu. DFT has Tm with its 4f shell in the core, so the edges leave out any 4f levels.", "By our own rule, a cell is partly crystallised if its cations' strongest Bragg peak is over half a perfect crystal's. Glassy ones have 0.15 to 0.4 of it, and some lie between.", "The hybrid's gaps of these glasses can miss those of real films by about 2 eV either way. Silica's is 9.9 eV against a measured 8.9 (Afanas'ev and Stesmans, 2000), and MgO's barriers on GaN are 2.3 eV for holes and 0.1 for electrons, against a measured 1.2 and 2.8 (Supardan and colleagues, 2019)."], "quench_ps": 13.8, "partly_crystallised": false, "strongest_bragg_peak_of_the_cations": 0.256, "barriers_ev": {"electrons": -0.027, "holes": 2.464}, "r2scan_gap_at_one_k_point_ev": 1.733, "largest_force_left_ev_angstrom": 0.075, "structure_from_learned_potential": {"lattice_angstrom": [[9.228, 5.328, 0.0], [-9.228, 5.328, 0.0], [0.0, 0.0, 46.277]], "sites_fractional": [["Si", 0.9977, 0.4989, 0.5932], ["Si", 0.1649, 0.8309, 0.5929], ["Si", 0.9894, 0.9888, 0.5909], ["Si", 0.165, 0.3323, 0.5911], ["Si", 0.3331, 0.6621, 0.592], ["Si", 0.3343, 0.1636, 0.5928], ["Si", 0.5019, 0.4958, 0.5907], ["Si", 0.6594, 0.8275, 0.5916], ["Si", 0.4932, 0.9908, 0.5919], ["Si", 0.6635, 0.3252, 0.5916], ["Si", 0.8306, 0.6595, 0.5919], ["Si", 0.8309, 0.1628, 0.5947], ["C", 0.1655, 0.6643, 0.5793], ["C", 0.3298, 0.9966, 0.5786], ["C", 0.1622, 0.1609, 0.5799], ["C", 0.3331, 0.4959, 0.5782], ["C", 0.4956, 0.8279, 0.5776], ["C", 0.4986, 0.3281, 0.578], ["C", 0.6666, 0.6644, 0.5781], ["C", 0.8282, 0.9972, 0.5789], ["C", 0.6644, 0.1591, 0.5793], ["C", 0.8304, 0.494, 0.5785], ["C", 0.9975, 0.8275, 0.5785], ["C", 0.9963, 0.3301, 0.5796], ["Si", 0.1665, 0.6665, 0.5382], ["Si", 0.3326, 0.9994, 0.5379], ["Si", 0.166, 0.1656, 0.5381], ["Si", 0.3333, 0.4996, 0.5375], ["Si", 0.4991, 0.8325, 0.5374], ["Si", 0.4997, 0.3322, 0.5375], ["Si", 0.6668, 0.6665, 0.5376], ["Si", 0.8322, 0.0002, 0.5379], ["Si", 0.6667, 0.1652, 0.5381], ["Si", 0.8329, 0.499, 0.5378], ["Si", 0.9997, 0.8322, 0.5377], ["Si", 0.9986, 0.3326, 0.5382], ["C", 0.1667, 0.5, 0.5243], ["C", 0.3333, 0.8333, 0.5243], ["C", 0.1667, 1.0, 0.5243], ["C", 0.3333, 0.3333, 0.5243], ["C", 0.5, 0.6667, 0.5243], ["C", 0.5, 0.1667, 0.5243], ["C", 0.6667, 0.5, 0.5243], ["C", 0.8333, 0.8333, 0.5243], ["C", 0.6667, 1.0, 0.5243], ["C", 0.8333, 0.3333, 0.5243], ["C", 0.0, 0.6667, 0.5243], ["C", 0.0, 0.1667, 0.5243], ["Si", 0.1667, 0.5, 0.4834], ["Si", 0.3333, 0.8333, 0.4834], ["Si", 0.1667, 1.0, 0.4834], ["Si", 0.3333, 0.3333, 0.4834], ["Si", 0.5, 0.6667, 0.4834], ["Si", 0.5, 0.1667, 0.4834], ["Si", 0.6667, 0.5, 0.4834], ["Si", 0.8333, 0.8333, 0.4834], ["Si", 0.6667, 1.0, 0.4834], ["Si", 0.8333, 0.3333, 0.4834], ["Si", 0.0, 0.6667, 0.4834], ["Si", 0.0, 0.1667, 0.4834], ["C", 0.1667, 0.6667, 0.4697], ["C", 0.3333, 0.0, 0.4697], ["C", 0.1667, 0.1667, 0.4697], ["C", 0.3333, 0.5, 0.4697], ["C", 0.5, 0.8333, 0.4697], ["C", 0.5, 0.3333, 0.4697], ["C", 0.6667, 0.6667, 0.4697], ["C", 0.8333, 0.0, 0.4697], ["C", 0.6667, 0.1667, 0.4697], ["C", 0.8333, 0.5, 0.4697], ["C", 0.0, 0.8333, 0.4697], ["C", 0.0, 0.3333, 0.4697], ["Si", 0.1667, 0.6667, 0.4289], ["Si", 0.3333, 0.0, 0.4289], ["Si", 0.1667, 0.1667, 0.4289], ["Si", 0.3333, 0.5, 0.4289], ["Si", 0.5, 0.8333, 0.4289], ["Si", 0.5, 0.3333, 0.4289], ["Si", 0.6667, 0.6667, 0.4289], ["Si", 0.8333, 0.0, 0.4289], ["Si", 0.6667, 0.1667, 0.4289], ["Si", 0.8333, 0.5, 0.4289], ["Si", 0.0, 0.8333, 0.4289], ["Si", 0.0, 0.3333, 0.4289], ["C", 1.0, 0.5, 0.4155], ["C", 0.1667, 0.8333, 0.4155], ["C", 0.0, 0.0, 0.4155], ["C", 0.1667, 0.3333, 0.4155], ["C", 0.3333, 0.6667, 0.4155], ["C", 0.3333, 0.1667, 0.4155], ["C", 0.5, 0.5, 0.4155], ["C", 0.6667, 0.8333, 0.4155], ["C", 0.5, 1.0, 0.4155], ["C", 0.6667, 0.3333, 0.4155], ["C", 0.8333, 0.6667, 0.4155], ["C", 0.8333, 0.1667, 0.4155], ["Si", 1.0, 0.5, 0.3745], ["Si", 0.1667, 0.8333, 0.3745], ["Si", 0.0, 0.0, 0.3745], ["Si", 0.1667, 0.3333, 0.3745], ["Si", 0.3333, 0.6667, 0.3745], ["Si", 0.3333, 0.1667, 0.3745], ["Si", 0.5, 0.5, 0.3745], ["Si", 0.6667, 0.8333, 0.3745], ["Si", 0.5, 1.0, 0.3745], ["Si", 0.6667, 0.3333, 0.3745], ["Si", 0.8333, 0.6667, 0.3745], ["Si", 0.8333, 0.1667, 0.3745], ["C", 0.1667, 0.6667, 0.3609], ["C", 0.3333, 0.0, 0.3609], ["C", 0.1667, 0.1667, 0.3609], ["C", 0.3333, 0.5, 0.3609], ["C", 0.5, 0.8333, 0.3609], ["C", 0.5, 0.3333, 0.3609], ["C", 0.6667, 0.6667, 0.3609], ["C", 0.8333, 0.0, 0.3609], ["C", 0.6667, 0.1667, 0.3609], ["C", 0.8333, 0.5, 0.3609], ["C", 0.0, 0.8333, 0.3609], ["C", 0.0, 0.3333, 0.3609], ["H", 0.1667, 0.6667, 0.3378], ["H", 0.3333, 0.0, 0.3378], ["H", 0.1667, 0.1667, 0.3378], ["H", 0.3333, 0.5, 0.3378], ["H", 0.5, 0.8333, 0.3378], ["H", 0.5, 0.3333, 0.3378], ["H", 0.6667, 0.6667, 0.3378], ["H", 0.8333, 0.0, 0.3378], ["H", 0.6667, 0.1667, 0.3378], ["H", 0.8333, 0.5, 0.3378], ["H", 0.0, 0.8333, 0.3378], ["H", 0.0, 0.3333, 0.3378], ["Si", 0.0007, 0.5044, 0.9993], ["Si", 0.1724, 0.8392, 0.999], ["Si", 0.9971, 0.9998, 0.9998], ["Si", 0.1669, 0.3381, 0.9988], ["Si", 0.3323, 0.6685, 0.0005], ["Si", 0.337, 0.1709, 0.0002], ["Si", 0.5005, 0.507, 0.9992], ["Si", 0.6631, 0.8356, 0.9981], ["Si", 0.5079, 0.0118, 0.0004], ["Si", 0.6702, 0.3383, 0.0011], ["Si", 0.8308, 0.6679, 0.9979], ["Si", 0.8366, 0.1724, 0.9999], ["C", 0.1668, 0.6703, 0.0133], ["C", 0.3364, 0.0049, 0.0136], ["C", 0.1668, 0.1697, 0.0123], ["C", 0.3321, 0.502, 0.0133], ["C", 0.499, 0.8372, 0.013], ["C", 0.5017, 0.3385, 0.0134], ["C", 0.667, 0.6717, 0.0129], ["C", 0.8318, 0.0021, 0.013], ["C", 0.6725, 0.1734, 0.0145], ["C", 0.8356, 0.5048, 0.0135], ["C", 0.0019, 0.835, 0.0122], ["C", 0.0024, 0.3381, 0.0132], ["Si", 0.1664, 0.6673, 0.0542], ["Si", 0.3336, 0.0006, 0.0544], ["Si", 0.1666, 0.1674, 0.0539], ["Si", 0.3329, 0.5001, 0.0543], ["Si", 0.4999, 0.8338, 0.0541], ["Si", 0.5004, 0.3344, 0.0543], ["Si", 0.6669, 0.6678, 0.0538], ["Si", 0.8326, 0.9999, 0.054], ["Si", 0.6678, 0.1677, 0.0548], ["Si", 0.8339, 0.5011, 0.0542], ["Si", 0.0002, 0.8333, 0.0537], ["Si", 0.0005, 0.3342, 0.0542], ["C", 0.1667, 0.5, 0.0679], ["C", 0.3333, 0.8333, 0.0679], ["C", 0.1667, 1.0, 0.0679], ["C", 0.3333, 0.3333, 0.0679], ["C", 0.5, 0.6667, 0.0679], ["C", 0.5, 0.1667, 0.0679], ["C", 0.6667, 0.5, 0.0679], ["C", 0.8333, 0.8333, 0.0679], ["C", 0.6667, 1.0, 0.0679], ["C", 0.8333, 0.3333, 0.0679], ["C", 0.0, 0.6667, 0.0679], ["C", 0.0, 0.1667, 0.0679], ["Si", 0.1667, 0.5, 0.1088], ["Si", 0.3333, 0.8333, 0.1088], ["Si", 0.1667, 1.0, 0.1088], ["Si", 0.3333, 0.3333, 0.1088], ["Si", 0.5, 0.6667, 0.1088], ["Si", 0.5, 0.1667, 0.1088], ["Si", 0.6667, 0.5, 0.1088], ["Si", 0.8333, 0.8333, 0.1088], ["Si", 0.6667, 1.0, 0.1088], ["Si", 0.8333, 0.3333, 0.1088], ["Si", 0.0, 0.6667, 0.1088], ["Si", 0.0, 0.1667, 0.1088], ["C", 0.1667, 0.6667, 0.1224], ["C", 0.3333, 0.0, 0.1224], ["C", 0.1667, 0.1667, 0.1224], ["C", 0.3333, 0.5, 0.1224], ["C", 0.5, 0.8333, 0.1224], ["C", 0.5, 0.3333, 0.1224], ["C", 0.6667, 0.6667, 0.1224], ["C", 0.8333, 0.0, 0.1224], ["C", 0.6667, 0.1667, 0.1224], ["C", 0.8333, 0.5, 0.1224], ["C", 0.0, 0.8333, 0.1224], ["C", 0.0, 0.3333, 0.1224], ["Si", 0.1667, 0.6667, 0.1632], ["Si", 0.3333, 0.0, 0.1632], ["Si", 0.1667, 0.1667, 0.1632], ["Si", 0.3333, 0.5, 0.1632], ["Si", 0.5, 0.8333, 0.1632], ["Si", 0.5, 0.3333, 0.1632], ["Si", 0.6667, 0.6667, 0.1632], ["Si", 0.8333, 0.0, 0.1632], ["Si", 0.6667, 0.1667, 0.1632], ["Si", 0.8333, 0.5, 0.1632], ["Si", 0.0, 0.8333, 0.1632], ["Si", 0.0, 0.3333, 0.1632], ["C", 1.0, 0.5, 0.1767], ["C", 0.1667, 0.8333, 0.1767], ["C", 0.0, 0.0, 0.1767], ["C", 0.1667, 0.3333, 0.1767], ["C", 0.3333, 0.6667, 0.1767], ["C", 0.3333, 0.1667, 0.1767], ["C", 0.5, 0.5, 0.1767], ["C", 0.6667, 0.8333, 0.1767], ["C", 0.5, 1.0, 0.1767], ["C", 0.6667, 0.3333, 0.1767], ["C", 0.8333, 0.6667, 0.1767], ["C", 0.8333, 0.1667, 0.1767], ["Si", 1.0, 0.5, 0.2176], ["Si", 0.1667, 0.8333, 0.2176], ["Si", 0.0, 0.0, 0.2176], ["Si", 0.1667, 0.3333, 0.2176], ["Si", 0.3333, 0.6667, 0.2176], ["Si", 0.3333, 0.1667, 0.2176], ["Si", 0.5, 0.5, 0.2176], ["Si", 0.6667, 0.8333, 0.2176], ["Si", 0.5, 1.0, 0.2176], ["Si", 0.6667, 0.3333, 0.2176], ["Si", 0.8333, 0.6667, 0.2176], ["Si", 0.8333, 0.1667, 0.2176], ["C", 0.1667, 0.6667, 0.2313], ["C", 0.3333, 0.0, 0.2313], ["C", 0.1667, 0.1667, 0.2313], ["C", 0.3333, 0.5, 0.2313], ["C", 0.5, 0.8333, 0.2313], ["C", 0.5, 0.3333, 0.2313], ["C", 0.6667, 0.6667, 0.2313], ["C", 0.8333, 0.0, 0.2313], ["C", 0.6667, 0.1667, 0.2313], ["C", 0.8333, 0.5, 0.2313], ["C", 0.0, 0.8333, 0.2313], ["C", 0.0, 0.3333, 0.2313], ["H", 0.1667, 0.6667, 0.2544], ["H", 0.3333, 0.0, 0.2544], ["H", 0.1667, 0.1667, 0.2544], ["H", 0.3333, 0.5, 0.2544], ["H", 0.5, 0.8333, 0.2544], ["H", 0.5, 0.3333, 0.2544], ["H", 0.6667, 0.6667, 0.2544], ["H", 0.8333, 0.0, 0.2544], ["H", 0.6667, 0.1667, 0.2544], ["H", 0.8333, 0.5, 0.2544], ["H", 0.0, 0.8333, 0.2544], ["H", 0.0, 0.3333, 0.2544], ["O", 0.2845, 0.6469, 0.8423], ["Tm", 0.4808, 0.0354, 0.7867], ["Tm", 0.5157, 0.3601, 0.9406], ["O", 0.6553, 0.8445, 0.9629], ["Tm", 0.6638, 0.4746, 0.656], ["Ba", 0.7809, 0.6305, 0.8518], ["O", 0.991, 0.0011, 0.9643], ["Tm", 0.6433, 0.6168, 0.7186], ["O", 0.1943, 0.845, 0.9632], ["O", 0.5737, 0.1202, 0.7424], ["O", 0.6579, 0.3, 0.6855], ["Tm", 0.7857, 0.9049, 0.66], ["O", 0.1854, 0.5479, 0.7531], ["O", 0.0513, 0.7132, 0.8616], ["O", 0.2977, 0.897, 0.8152], ["O", 0.8313, 0.1638, 0.6316], ["O", 0.3381, 0.2823, 0.9095], ["O", 0.9738, 0.4015, 0.7046], ["O", 0.1769, 0.2962, 0.6794], ["O", 0.3338, 0.1664, 0.6281], ["Tm", 0.189, 0.4077, 0.7182], ["O", 0.493, 0.5092, 0.9644], ["O", 0.2312, 0.1888, 0.8492], ["Tm", 0.0272, 0.1432, 0.8668], ["O", 0.116, 0.7478, 0.6895], ["O", 0.5028, 0.459, 0.6842], ["O", 0.3395, 0.6566, 0.6271], ["Tm", 0.1682, 0.1675, 0.9395], ["O", 0.7363, 0.114, 0.9095], ["Ba", 0.1483, 0.0213, 0.8038], ["O", 0.2349, 0.5679, 0.6793], ["O", 0.0037, 0.502, 0.9636], ["Ba", 0.3952, 0.2139, 0.7195], ["O", 0.9763, 0.4695, 0.9085], ["O", 0.8248, 0.6608, 0.9634], ["O", 0.9983, 0.5029, 0.6284], ["O", 0.4604, 0.9565, 0.6844], ["O", 0.0643, 0.7309, 0.7691], ["Tm", 0.0768, 0.3305, 0.7818], ["Tm", 0.2042, 0.6878, 0.796], ["Tm", 0.0285, 0.3869, 0.6604], ["O", 0.2646, 0.7271, 0.9064], ["O", 0.7594, 0.0258, 0.6958], ["Tm", 0.3791, 0.855, 0.9425], ["O", 0.6629, 0.1019, 0.8134], ["O", 0.4127, 0.1946, 0.7814], ["O", 0.9991, 0.0497, 0.9082], ["O", 0.6072, 0.5991, 0.7685], ["O", 0.8437, 0.1813, 0.9642], ["O", 0.4486, 0.0529, 0.8698], ["Tm", 0.9894, 0.7836, 0.6605], ["O", 0.8524, 0.8239, 0.81], ["O", 0.8325, 0.6499, 0.627], ["Tm", 0.8139, 0.007, 0.9375], ["O", 0.9702, 0.9705, 0.6269], ["Tm", 0.7692, 0.3143, 0.7272], ["Tm", 0.0481, 0.6225, 0.7282], ["O", 0.6305, 0.3416, 0.9039], ["Tm", 0.5516, 0.9302, 0.7217], ["Tm", 0.1522, 0.1438, 0.6485], ["O", 0.0389, 0.4723, 0.8121], ["Tm", 0.6767, 0.1268, 0.867], ["Tm", 0.6263, 0.1317, 0.6564], ["Tm", 0.9353, 0.024, 0.7203], ["Tm", 0.3046, 0.4538, 0.8439], ["O", 0.3827, 0.4336, 0.7358], ["O", 0.8395, 0.8283, 0.7402], ["Tm", 0.4235, 0.622, 0.7611], ["O", 0.9938, 0.1574, 0.8122], ["O", 0.0181, 0.9844, 0.6811], ["Tm", 0.5042, 0.4098, 0.7962], ["O", 0.7362, 0.4889, 0.8023], ["O", 0.8743, 0.2998, 0.7656], ["O", 0.3412, 0.1757, 0.9644], ["O", 0.7911, 0.009, 0.8566], ["O", 0.3226, 0.6643, 0.9645], ["O", 0.4303, 0.8278, 0.7682], ["O", 0.6489, 0.8254, 0.6264], ["Tm", 0.2838, 0.8275, 0.8621], ["O", 0.1616, 0.8308, 0.6288], ["Tm", 0.8092, 0.3409, 0.8067], ["Tm", 0.7878, 0.9848, 0.8134], ["Tm", 0.2984, 0.785, 0.6592], ["Tm", 0.4349, 0.25, 0.8734], ["Tm", 0.0304, 0.4979, 0.8629], ["O", 0.6714, 0.3375, 0.9658], ["Tm", 0.8394, 0.6879, 0.7744], ["O", 0.0826, 0.2075, 0.7434], ["O", 0.4771, 0.9763, 0.6268], ["O", 0.5204, 0.7209, 0.7196], ["Tm", 0.3655, 0.4995, 0.6566], ["O", 0.5223, 0.0317, 0.9656], ["O", 0.1239, 0.3658, 0.8729], ["Ba", 0.9938, 0.7277, 0.9253], ["O", 0.8094, 0.3453, 0.853], ["O", 0.1679, 0.3379, 0.6271], ["O", 0.5018, 0.4415, 0.8437], ["O", 0.5126, 0.4936, 0.6258], ["Tm", 0.7905, 0.3108, 0.9318], ["O", 0.6565, 0.3117, 0.6268], ["O", 0.8126, 0.5344, 0.7329], ["Tm", 0.1614, 0.5115, 0.9339], ["O", 0.1635, 0.3407, 0.9621], ["O", 0.7693, 0.7089, 0.6779], ["O", 0.3157, 0.452, 0.7978]]}, "structure_after_r2scan": {"lattice_angstrom": [[9.228, 5.328, 0.0], [-9.228, 5.328, 0.0], [0.0, 0.0, 46.277]], "sites_fractional": [["Si", 0.9985, 0.5001, 0.5935], ["Si", 0.1662, 0.832, 0.5926], ["Si", 0.9913, 0.9899, 0.5912], ["Si", 0.1666, 0.3354, 0.5914], ["Si", 0.3341, 0.6642, 0.5919], ["Si", 0.3371, 0.1643, 0.593], ["Si", 0.5033, 0.4964, 0.5907], ["Si", 0.6599, 0.8268, 0.5921], ["Si", 0.4945, 0.9919, 0.5922], ["Si", 0.665, 0.3271, 0.5918], ["Si", 0.8322, 0.6611, 0.5919], ["Si", 0.8317, 0.1625, 0.5949], ["C", 0.1661, 0.6649, 0.5793], ["C", 0.3316, 0.9974, 0.5787], ["C", 0.164, 0.1628, 0.5806], ["C", 0.3347, 0.4977, 0.5784], ["C", 0.4974, 0.8294, 0.5779], ["C", 0.4999, 0.3289, 0.578], ["C", 0.6675, 0.6649, 0.5782], ["C", 0.8292, 0.9969, 0.5793], ["C", 0.6655, 0.1603, 0.5797], ["C", 0.8316, 0.4952, 0.5786], ["C", 0.9987, 0.8289, 0.5785], ["C", 0.997, 0.3308, 0.58], ["Si", 0.1665, 0.6666, 0.5382], ["Si", 0.3331, 0.9995, 0.5379], ["Si", 0.1663, 0.1659, 0.5383], ["Si", 0.3337, 0.5, 0.5376], ["Si", 0.4994, 0.8327, 0.5376], ["Si", 0.5, 0.3322, 0.5376], ["Si", 0.667, 0.6666, 0.5377], ["Si", 0.8322, 0.9998, 0.5381], ["Si", 0.6668, 0.1653, 0.5383], ["Si", 0.833, 0.4991, 0.5379], ["Si", 0.9998, 0.8323, 0.5377], ["Si", 0.9986, 0.3326, 0.5384], ["C", 0.1667, 0.5, 0.5243], ["C", 0.3333, 0.8333, 0.5243], ["C", 0.1667, 1.0, 0.5243], ["C", 0.3333, 0.3333, 0.5243], ["C", 0.5, 0.6667, 0.5243], ["C", 0.5, 0.1667, 0.5243], ["C", 0.6667, 0.5, 0.5243], ["C", 0.8333, 0.8333, 0.5243], ["C", 0.6667, 1.0, 0.5243], ["C", 0.8333, 0.3333, 0.5243], ["C", 0.0, 0.6667, 0.5243], ["C", 0.0, 0.1667, 0.5243], ["Si", 0.1667, 0.5, 0.4834], ["Si", 0.3333, 0.8333, 0.4834], ["Si", 0.1667, 1.0, 0.4834], ["Si", 0.3333, 0.3333, 0.4834], ["Si", 0.5, 0.6667, 0.4834], ["Si", 0.5, 0.1667, 0.4834], ["Si", 0.6667, 0.5, 0.4834], ["Si", 0.8333, 0.8333, 0.4834], ["Si", 0.6667, 1.0, 0.4834], ["Si", 0.8333, 0.3333, 0.4834], ["Si", 0.0, 0.6667, 0.4834], ["Si", 0.0, 0.1667, 0.4834], ["C", 0.1667, 0.6667, 0.4697], ["C", 0.3333, 0.0, 0.4697], ["C", 0.1667, 0.1667, 0.4697], ["C", 0.3333, 0.5, 0.4697], ["C", 0.5, 0.8333, 0.4697], ["C", 0.5, 0.3333, 0.4697], ["C", 0.6667, 0.6667, 0.4697], ["C", 0.8333, 0.0, 0.4697], ["C", 0.6667, 0.1667, 0.4697], ["C", 0.8333, 0.5, 0.4697], ["C", 0.0, 0.8333, 0.4697], ["C", 0.0, 0.3333, 0.4697], ["Si", 0.1667, 0.6667, 0.4289], ["Si", 0.3333, 0.0, 0.4289], ["Si", 0.1667, 0.1667, 0.4289], ["Si", 0.3333, 0.5, 0.4289], ["Si", 0.5, 0.8333, 0.4289], ["Si", 0.5, 0.3333, 0.4289], ["Si", 0.6667, 0.6667, 0.4289], ["Si", 0.8333, 0.0, 0.4289], ["Si", 0.6667, 0.1667, 0.4289], ["Si", 0.8333, 0.5, 0.4289], ["Si", 0.0, 0.8333, 0.4289], ["Si", 0.0, 0.3333, 0.4289], ["C", 1.0, 0.5, 0.4155], ["C", 0.1667, 0.8333, 0.4155], ["C", 0.0, 0.0, 0.4155], ["C", 0.1667, 0.3333, 0.4155], ["C", 0.3333, 0.6667, 0.4155], ["C", 0.3333, 0.1667, 0.4155], ["C", 0.5, 0.5, 0.4155], ["C", 0.6667, 0.8333, 0.4155], ["C", 0.5, 1.0, 0.4155], ["C", 0.6667, 0.3333, 0.4155], ["C", 0.8333, 0.6667, 0.4155], ["C", 0.8333, 0.1667, 0.4155], ["Si", 1.0, 0.5, 0.3745], ["Si", 0.1667, 0.8333, 0.3745], ["Si", 0.0, 0.0, 0.3745], ["Si", 0.1667, 0.3333, 0.3745], ["Si", 0.3333, 0.6667, 0.3745], ["Si", 0.3333, 0.1667, 0.3745], ["Si", 0.5, 0.5, 0.3745], ["Si", 0.6667, 0.8333, 0.3745], ["Si", 0.5, 1.0, 0.3745], ["Si", 0.6667, 0.3333, 0.3745], ["Si", 0.8333, 0.6667, 0.3745], ["Si", 0.8333, 0.1667, 0.3745], ["C", 0.1667, 0.6667, 0.3609], ["C", 0.3333, 0.0, 0.3609], ["C", 0.1667, 0.1667, 0.3609], ["C", 0.3333, 0.5, 0.3609], ["C", 0.5, 0.8333, 0.3609], ["C", 0.5, 0.3333, 0.3609], ["C", 0.6667, 0.6667, 0.3609], ["C", 0.8333, 0.0, 0.3609], ["C", 0.6667, 0.1667, 0.3609], ["C", 0.8333, 0.5, 0.3609], ["C", 0.0, 0.8333, 0.3609], ["C", 0.0, 0.3333, 0.3609], ["H", 0.1667, 0.6667, 0.3378], ["H", 0.3333, 0.0, 0.3378], ["H", 0.1667, 0.1667, 0.3378], ["H", 0.3333, 0.5, 0.3378], ["H", 0.5, 0.8333, 0.3378], ["H", 0.5, 0.3333, 0.3378], ["H", 0.6667, 0.6667, 0.3378], ["H", 0.8333, 0.0, 0.3378], ["H", 0.6667, 0.1667, 0.3378], ["H", 0.8333, 0.5, 0.3378], ["H", 0.0, 0.8333, 0.3378], ["H", 0.0, 0.3333, 0.3378], ["Si", 0.0002, 0.5022, 0.9996], ["Si", 0.1752, 0.8378, 0.9992], ["Si", 0.9977, 0.9989, 0.0], ["Si", 0.1665, 0.3371, 0.9992], ["Si", 0.3305, 0.6647, 0.0012], ["Si", 0.3369, 0.1701, 0.0007], ["Si", 0.5005, 0.5066, 0.9996], ["Si", 0.661, 0.8349, 0.9979], ["Si", 0.5069, 0.0133, 0.0007], ["Si", 0.6708, 0.3377, 0.0017], ["Si", 0.8313, 0.6671, 0.9979], ["Si", 0.8362, 0.1718, 0.0004], ["C", 0.1662, 0.6681, 0.0136], ["C", 0.3362, 0.0048, 0.014], ["C", 0.1665, 0.1689, 0.0124], ["C", 0.3322, 0.5002, 0.0138], ["C", 0.4976, 0.8366, 0.0128], ["C", 0.5021, 0.3381, 0.0136], ["C", 0.6674, 0.6721, 0.0127], ["C", 0.8312, 0.0007, 0.0127], ["C", 0.6724, 0.1727, 0.0149], ["C", 0.8359, 0.5045, 0.0136], ["C", 0.003, 0.8343, 0.0119], ["C", 0.0022, 0.3368, 0.0135], ["Si", 0.166, 0.6668, 0.0543], ["Si", 0.3335, 0.0005, 0.0545], ["Si", 0.1665, 0.1672, 0.054], ["Si", 0.3328, 0.4996, 0.0545], ["Si", 0.4996, 0.8337, 0.054], ["Si", 0.5004, 0.3343, 0.0543], ["Si", 0.667, 0.6679, 0.0537], ["Si", 0.8324, 0.9994, 0.0539], ["Si", 0.6678, 0.1676, 0.0549], ["Si", 0.8341, 0.5011, 0.0542], ["Si", 0.0005, 0.833, 0.0536], ["Si", 0.0005, 0.334, 0.0543], ["C", 0.1667, 0.5, 0.0679], ["C", 0.3333, 0.8333, 0.0679], ["C", 0.1667, 1.0, 0.0679], ["C", 0.3333, 0.3333, 0.0679], ["C", 0.5, 0.6667, 0.0679], ["C", 0.5, 0.1667, 0.0679], ["C", 0.6667, 0.5, 0.0679], ["C", 0.8333, 0.8333, 0.0679], ["C", 0.6667, 1.0, 0.0679], ["C", 0.8333, 0.3333, 0.0679], ["C", 0.0, 0.6667, 0.0679], ["C", 0.0, 0.1667, 0.0679], ["Si", 0.1667, 0.5, 0.1088], ["Si", 0.3333, 0.8333, 0.1088], ["Si", 0.1667, 1.0, 0.1088], ["Si", 0.3333, 0.3333, 0.1088], ["Si", 0.5, 0.6667, 0.1088], ["Si", 0.5, 0.1667, 0.1088], ["Si", 0.6667, 0.5, 0.1088], ["Si", 0.8333, 0.8333, 0.1088], ["Si", 0.6667, 1.0, 0.1088], ["Si", 0.8333, 0.3333, 0.1088], ["Si", 0.0, 0.6667, 0.1088], ["Si", 0.0, 0.1667, 0.1088], ["C", 0.1667, 0.6667, 0.1224], ["C", 0.3333, 0.0, 0.1224], ["C", 0.1667, 0.1667, 0.1224], ["C", 0.3333, 0.5, 0.1224], ["C", 0.5, 0.8333, 0.1224], ["C", 0.5, 0.3333, 0.1224], ["C", 0.6667, 0.6667, 0.1224], ["C", 0.8333, 0.0, 0.1224], ["C", 0.6667, 0.1667, 0.1224], ["C", 0.8333, 0.5, 0.1224], ["C", 0.0, 0.8333, 0.1224], ["C", 0.0, 0.3333, 0.1224], ["Si", 0.1667, 0.6667, 0.1632], ["Si", 0.3333, 0.0, 0.1632], ["Si", 0.1667, 0.1667, 0.1632], ["Si", 0.3333, 0.5, 0.1632], ["Si", 0.5, 0.8333, 0.1632], ["Si", 0.5, 0.3333, 0.1632], ["Si", 0.6667, 0.6667, 0.1632], ["Si", 0.8333, 0.0, 0.1632], ["Si", 0.6667, 0.1667, 0.1632], ["Si", 0.8333, 0.5, 0.1632], ["Si", 0.0, 0.8333, 0.1632], ["Si", 0.0, 0.3333, 0.1632], ["C", 1.0, 0.5, 0.1767], ["C", 0.1667, 0.8333, 0.1767], ["C", 0.0, 0.0, 0.1767], ["C", 0.1667, 0.3333, 0.1767], ["C", 0.3333, 0.6667, 0.1767], ["C", 0.3333, 0.1667, 0.1767], ["C", 0.5, 0.5, 0.1767], ["C", 0.6667, 0.8333, 0.1767], ["C", 0.5, 1.0, 0.1767], ["C", 0.6667, 0.3333, 0.1767], ["C", 0.8333, 0.6667, 0.1767], ["C", 0.8333, 0.1667, 0.1767], ["Si", 1.0, 0.5, 0.2176], ["Si", 0.1667, 0.8333, 0.2176], ["Si", 0.0, 0.0, 0.2176], ["Si", 0.1667, 0.3333, 0.2176], ["Si", 0.3333, 0.6667, 0.2176], ["Si", 0.3333, 0.1667, 0.2176], ["Si", 0.5, 0.5, 0.2176], ["Si", 0.6667, 0.8333, 0.2176], ["Si", 0.5, 1.0, 0.2176], ["Si", 0.6667, 0.3333, 0.2176], ["Si", 0.8333, 0.6667, 0.2176], ["Si", 0.8333, 0.1667, 0.2176], ["C", 0.1667, 0.6667, 0.2313], ["C", 0.3333, 0.0, 0.2313], ["C", 0.1667, 0.1667, 0.2313], ["C", 0.3333, 0.5, 0.2313], ["C", 0.5, 0.8333, 0.2313], ["C", 0.5, 0.3333, 0.2313], ["C", 0.6667, 0.6667, 0.2313], ["C", 0.8333, 0.0, 0.2313], ["C", 0.6667, 0.1667, 0.2313], ["C", 0.8333, 0.5, 0.2313], ["C", 0.0, 0.8333, 0.2313], ["C", 0.0, 0.3333, 0.2313], ["H", 0.1667, 0.6667, 0.2544], ["H", 0.3333, 0.0, 0.2544], ["H", 0.1667, 0.1667, 0.2544], ["H", 0.3333, 0.5, 0.2544], ["H", 0.5, 0.8333, 0.2544], ["H", 0.5, 0.3333, 0.2544], ["H", 0.6667, 0.6667, 0.2544], ["H", 0.8333, 0.0, 0.2544], ["H", 0.6667, 0.1667, 0.2544], ["H", 0.8333, 0.5, 0.2544], ["H", 0.0, 0.8333, 0.2544], ["H", 0.0, 0.3333, 0.2544], ["O", 0.2913, 0.6561, 0.8434], ["Tm", 0.4911, 0.0475, 0.788], ["Tm", 0.5199, 0.3616, 0.9419], ["O", 0.6465, 0.8462, 0.9623], ["Tm", 0.6707, 0.4853, 0.6556], ["Ba", 0.7965, 0.6562, 0.853], ["O", 0.9923, 0.0007, 0.9643], ["Tm", 0.6589, 0.6336, 0.7187], ["O", 0.2064, 0.8421, 0.9638], ["O", 0.5808, 0.1312, 0.7435], ["O", 0.667, 0.3116, 0.686], ["Tm", 0.7944, 0.9265, 0.6588], ["O", 0.1983, 0.5588, 0.7538], ["O", 0.0629, 0.7277, 0.8631], ["O", 0.3067, 0.9088, 0.8162], ["O", 0.8308, 0.1577, 0.6322], ["O", 0.3448, 0.287, 0.91], ["O", 0.987, 0.4107, 0.7059], ["O", 0.1922, 0.3079, 0.6798], ["O", 0.3406, 0.1674, 0.6285], ["Tm", 0.2091, 0.4217, 0.7185], ["O", 0.4928, 0.5098, 0.9649], ["O", 0.2417, 0.2096, 0.8501], ["Tm", 0.0341, 0.1568, 0.8682], ["O", 0.1194, 0.7565, 0.6888], ["O", 0.5138, 0.4768, 0.6847], ["O", 0.3392, 0.6608, 0.6272], ["Tm", 0.1726, 0.1693, 0.9399], ["O", 0.7594, 0.129, 0.9091], ["Ba", 0.1654, 0.043, 0.8048], ["O", 0.2453, 0.5811, 0.6802], ["O", 0.0028, 0.4967, 0.9638], ["Ba", 0.4089, 0.2298, 0.7191], ["O", 0.9817, 0.4852, 0.9089], ["O", 0.8257, 0.6601, 0.9631], ["O", 0.999, 0.5041, 0.6289], ["O", 0.4598, 0.9697, 0.6848], ["O", 0.08, 0.7451, 0.7687], ["Tm", 0.0903, 0.344, 0.7822], ["Tm", 0.2162, 0.7004, 0.7964], ["Tm", 0.0392, 0.3979, 0.6611], ["O", 0.2797, 0.7321, 0.9068], ["O", 0.7645, 0.0459, 0.6962], ["Tm", 0.4015, 0.8497, 0.9441], ["O", 0.6735, 0.115, 0.8149], ["O", 0.4313, 0.2127, 0.7847], ["O", 0.0048, 0.0482, 0.9078], ["O", 0.6253, 0.6214, 0.7701], ["O", 0.8427, 0.1798, 0.9647], ["O", 0.4591, 0.0645, 0.8707], ["Tm", 0.9938, 0.7977, 0.6598], ["O", 0.8756, 0.8447, 0.8107], ["O", 0.8365, 0.655, 0.6272], ["Tm", 0.819, 0.0088, 0.9381], ["O", 0.9759, 0.9745, 0.6273], ["Tm", 0.7802, 0.3219, 0.7274], ["Tm", 0.0605, 0.6333, 0.7277], ["O", 0.6372, 0.3452, 0.9045], ["Tm", 0.5561, 0.9432, 0.7213], ["Tm", 0.1611, 0.1545, 0.6477], ["O", 0.05, 0.4847, 0.8125], ["Tm", 0.6876, 0.1376, 0.8674], ["Tm", 0.6304, 0.1406, 0.6563], ["Tm", 0.9455, 0.0412, 0.72], ["Tm", 0.3134, 0.4619, 0.8456], ["O", 0.4009, 0.4463, 0.7378], ["O", 0.854, 0.8457, 0.7406], ["Tm", 0.4389, 0.6379, 0.7621], ["O", 0.0073, 0.1763, 0.8145], ["O", 0.0261, 0.0002, 0.6812], ["Tm", 0.5201, 0.43, 0.7973], ["O", 0.7518, 0.5092, 0.8041], ["O", 0.8815, 0.3014, 0.7665], ["O", 0.3423, 0.1768, 0.9649], ["O", 0.7987, 0.0133, 0.8566], ["O", 0.3203, 0.6538, 0.9653], ["O", 0.4401, 0.8398, 0.7697], ["O", 0.6493, 0.822, 0.6272], ["Tm", 0.2946, 0.8381, 0.8634], ["O", 0.1641, 0.8351, 0.6285], ["Tm", 0.8208, 0.3559, 0.8073], ["Tm", 0.8018, 0.0003, 0.813], ["Tm", 0.3026, 0.7956, 0.6583], ["Tm", 0.4478, 0.263, 0.8742], ["Tm", 0.0418, 0.5118, 0.8643], ["O", 0.6744, 0.3383, 0.9665], ["Tm", 0.8565, 0.7051, 0.775], ["O", 0.0997, 0.2198, 0.7442], ["O", 0.4813, 0.9788, 0.6274], ["O", 0.5345, 0.7367, 0.7208], ["Tm", 0.3744, 0.5119, 0.6562], ["O", 0.5214, 0.0379, 0.966], ["O", 0.1374, 0.382, 0.8773], ["Ba", 0.0073, 0.7436, 0.9272], ["O", 0.8237, 0.3539, 0.8534], ["O", 0.1718, 0.346, 0.6276], ["O", 0.5158, 0.4608, 0.8454], ["O", 0.5144, 0.493, 0.6259], ["Tm", 0.8012, 0.3211, 0.9331], ["O", 0.661, 0.3174, 0.6272], ["O", 0.824, 0.5432, 0.7342], ["Tm", 0.1641, 0.511, 0.9337], ["O", 0.1629, 0.339, 0.9624], ["O", 0.7772, 0.7264, 0.6778], ["O", 0.3286, 0.4688, 0.7992]]}, "definitions": "The barrier for holes is the channel's valence edge less the insulator's, and that for electrons is the insulator's conduction edge less the channel's. By our own rule, the glass's valence edge passes over one filled level for every 20 anions, which in oxides usually puts it 0.2 to 0.7 eV under the highest, and with nitrogen can put it further. Its conduction edge passes over up to as many empty levels that are spread over fewer than ten atoms.", "run_times": ["r²SCAN and HSE06 on the channel's crystal in our DFT code (8 atoms): 8 s on 16 vCPUs (Intel Xeon).", "melt, quench and vibrations of the glass with PET-MAD, 6 runs (98 atoms): 1,372 to 1,481 s each on 4 vCPUs (AMD EPYC).", "r²SCAN relaxation of the glass in our DFT code, 6 runs (98 atoms): 196 to 450 s each on 16 vCPUs (AMD EPYC).", "levels of the glass in our DFT code, once with HSE06 and twice with dielectric-dependent PBE0, 6 runs (98 atoms): 214 to 361 s each on 16 vCPUs (AMD EPYC).", "melt and quench of the insulator on the channel with PET-MAD, 10 runs (273 atoms): 644 to 1,509 s each on 16 vCPUs (AMD EPYC, Intel Xeon).", "r²SCAN relaxation of the stack in our DFT code, 10 runs (369 atoms): 241 to 536 s each on 16 vCPUs (AMD EPYC)."]}